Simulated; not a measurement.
{"formula": "Ca2Ag2Sn3", "space_group": "Cmcm", "property": "orbital make-up of the electronic states", "method": {"name": "r²SCAN, with Löwdin's projections of the states", "program": "our DFT code", "known_error": "In our tests on 61 crystals, our DFT code and VASP agreed within 0.05 eV on a centre and 1 point on a share nine times in ten, but another choice of orbitals often changes a share by 10 to 60% of itself, and typically moves a centre by 0.1 eV, or by 0.3 for an early metal's d and 0.7 for a metal's p."}, "notes": ["Our DFT code projects the states on free atoms' orbitals, made orthogonal by Löwdin's method, and our own script averages over energy, so counts and shares are approximate.", "A shell's centre is the mean energy of the middle 80% of its filled states, over all its element's atoms, and its marks are the means around their 10% and 90% points. Its count includes its share of the bonds, so a formally empty shell has one too.", "Energies are from the Fermi level, and states are counted down to −12 eV, or −17 for Sn 5s and Sn 5p. A shell may have gaps between its marks, so its centre is a mean and needn't be a level. Weight in a distant band can pull a mark far out, and the centre too.", "Densities of states are of both spins, and are converged to about 5%, except beside narrow peaks and in dips. Those at the Fermi level are averaged over about 0.1 eV, so beside a steep edge they take in its tail.", "The rest of the states lies in shells that aren't named, such as most elements' outer s, or in no orbital, as between the atoms. Most metals' empty p shells aren't projected on, so their neighbours' counts and shares take in part of that weight.", "The empty d shell of Ca is projected on for the shares, and not for the counts.", "The d shell of Ca is wide enough to take in part of the neighbours' states, so its weight at the Fermi level can be too high.", "These states are calculated without spin–orbit coupling, which would split Sn 5p.", "The remaining notes are on the crystal's structure and ground state.", "r²SCAN puts grey tin, the reference for Sn, about 0.1 eV per atom too far below white tin, the metal (against the real difference in Mehl et al., arXiv:2010.07168). So a metal's formation energy can be about 0.1 eV too high for each Sn atom, as our fit to measured intermetallics also finds, with a wide scatter. That changes its energy above the hull only where elemental Sn is a competing phase."], "values": {"filled_shells": {"Ag 4d": {"electrons_per_atom": 9.8, "centre_eV": -5.03, "lower_mark_eV": -5.7, "upper_mark_eV": -4.1}, "Sn 5s": {"electrons_per_atom": 1.6, "centre_eV": -7.4, "lower_mark_eV": -9.4, "upper_mark_eV": -2.7}, "Sn 5p": {"electrons_per_atom": 3.4, "centre_eV": -2.34, "lower_mark_eV": -5.8, "upper_mark_eV": -0.5}}, "states_at_the_fermi_level_per_eV_per_atom": 0.35, "mean_states_per_eV_per_atom_in_ranges_from_the_fermi_level": {"−1.5 to 0 eV": 0.49, "−0.3 to 0 eV": 0.38, "0 to 0.3 eV": 0.31, "0 to 1.5 eV": 0.25}, "shares_at_the_fermi_level_percent": {"Sn 5p": 57, "Ca 3d": 27, "Ag 4d": 6, "Sn 5s": 3, "the rest": 7}, "states_at_the_fermi_level_per_eV_per_atom_of_its_element": {"Ca 3d": 0.34, "Ag 4d": 0.071, "Sn 5s": 0.025, "Sn 5p": 0.47}}, "structure": {"cell": {"a": 4.683, "b": 20.311, "c": 7.537}, "sites": [["Ca", "4c", 0, 0.0522, 0.25], ["Ca", "4c", 0, 0.8404, 0.25], ["Ag", "8f", 0, 0.3054, 0.5553], ["Sn", "4c", 0, 0.2225, 0.25], ["Sn", "8f", 0, 0.4347, 0.0625]], "relaxed_in": "r²SCAN", "starting_structure": "a calculated one from the Alexandria database"}, "ground_state": {"method": "r²SCAN", "program": "our DFT code", "energy_above_hull_meV_per_atom": 30, "magnetic_order": "none"}, "notes_on_the_results": {"notes": ["Within 1.5 eV of the Fermi level the density of states, per eV and atom and averaged over about 0.1 eV, is highest (0.63) at −0.90 eV. Within 1.5 eV of the Fermi level it is lowest (0.18) at +0.65 eV."]}, "run_times": {"this_property": ["Our DFT code, r²SCAN single point with density of states, 2 runs (14 atoms, 320 k-points, 2,025-point k-mesh for the density of states): 77 to 86 s each on 16 vCPUs (AMD EPYC).", "Of these, the runs added for the analysis of the shells (methods run: r²SCAN) used 21 vCPU-minutes.", "Of these, the runs added for the analysis of the Fermi level (methods run: r²SCAN) used 23 vCPU-minutes.", "A calculation may also rest on runs that weren't added for it."]}}